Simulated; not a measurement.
{"formula": "Sr2Ca2SbAsO", "space_group": "I4mm", "property": "effective masses", "method": {"name": "r²SCAN+rVV10 without spin–orbit coupling or phonons, as the bare bands' conductivity masses, averaged over each edge's carriers at 300 K", "program": "The DFT code and BoltzTraP2 26.3.1", "known_error": "In our tests against HSE06 with spin–orbit coupling, r²SCAN's mean masses were 8% off for the electrons of 12 semiconductors and 13% off for the holes of nine, which were mostly too light."}, "notes": ["A carrier's mass is the harmonic mean over directions.", "The distance to the next band is the least at one k-point, among the states within 0.1 eV of the edge.", "Spin–orbit coupling on its heavy atoms can change the masses markedly.", "Coordinates of k are in the reciprocal axes of the conventional cell.", "The remaining notes are on the crystal's structure and ground state.", "The gap in r²SCAN+rVV10 is typically 20 to 30% too narrow, by our tests.", "With spin–orbit coupling a gap in r²SCAN+rVV10 is usually too narrow, so it needn't be nearer the real one than the gap without."], "values": {"electron_mass_mₑ": 0.26, "electron_masses_by_direction_mₑ": {"in the ab plane": 0.19, "along c": 1.0}, "electron_density_of_states_mass_mₑ": 0.31, "effective_density_of_conduction_states_at_300_K_per_cm3": 4.4e+18, "conduction_bottom_at": "zone-boundary point k = (0, 0, 1)", "distance_to_the_next_conduction_band_eV": 0.93, "hole_mass_mₑ": 0.43, "hole_masses_by_direction_mₑ": {"in the ab plane": 0.29, "along c": 14}, "hole_density_of_states_mass_mₑ": 1.5, "effective_density_of_valence_states_at_300_K_per_cm3": 4.8e+19, "valence_top_at": "Γ", "distance_to_the_next_valence_band_eV": 0.0}, "structure": {"cell": {"a": 4.679, "c": 16.557}, "sites": [["Sr", "2a", 0, 0, 0], ["Sr", "2a", 0, 0, 0.3387], ["Ca", "4b", 0, 0.5, 0.1601], ["Sb", "2a", 0, 0, 0.7981], ["As", "2a", 0, 0, 0.5336], ["O", "2a", 0, 0, 0.1564]], "relaxed_in": "r²SCAN+rVV10", "starting_structure": "a calculated one from the Open Quantum Materials Database"}, "ground_state": {"method": "r²SCAN+rVV10", "program": "dft", "energy_above_hull_meV_per_atom": 8, "magnetic_order": "none"}, "notes_on_the_results": {"notes": ["Two bands meet at the valence top."]}, "run_times": {"this_property": ["r²SCAN+rVV10 single point with band energies, 3 runs (7 atoms, 75 k-points): from 7 s (bands at 1 k-point) to 61 s (bands at 69 k-points) on 4 vCPUs, summing to 1.8 min.", "r²SCAN+rVV10 single point with band energies, 4 runs (7 atoms, 75 k-points): from 9 s (bands at 172 k-points) to 12 s (bands at 320 k-points) on 16 vCPUs (AMD EPYC), summing to 41 s.", "BoltzTraP2, band interpolation and Boltzmann transport (7 atoms, 4 bands, 514 irreducible k-points): 22 s on 4 vCPUs (AMD EPYC).", "Together these used 20 vCPU-minutes."]}}